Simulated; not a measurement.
{"formula": "CrGeTe4", "space_group": "Imma", "property": "orbital make-up of the electronic states", "method": {"name": "r²SCAN+rVV10, with Löwdin's projections of the states", "program": "our DFT code", "known_error": "In our tests on 61 crystals, our DFT code and VASP agreed within 0.05 eV on a centre and 1 point on a share nine times in ten, but another choice of orbitals often changes a share by 10 to 60% of itself, and typically moves a centre by 0.1 eV, or by 0.3 for an early metal's d and 0.7 for a metal's p."}, "notes": ["Our DFT code projects the states on free atoms' orbitals, made orthogonal by Löwdin's method, and our own script averages over energy, so counts and shares are approximate.", "A shell's centre is the mean energy of the middle 80% of its filled states, over all its element's atoms, and its marks are the means around their 10% and 90% points. Its count includes its share of the bonds, so a formally empty shell has one too.", "Energies are from the Fermi level, and states are counted down to −17 eV. A shell may have gaps between its marks, so its centre is a mean and needn't be a level. Weight in a distant band can pull a mark far out, and the centre too.", "Densities of states are of both spins, and are converged to about 5%, except beside narrow peaks and in dips. Those at the Fermi level are averaged over about 0.1 eV, so beside a steep edge they take in its tail.", "The rest of the states lies in shells that aren't named, such as most elements' outer s, or in no orbital, as between the atoms. Most metals' empty p shells aren't projected on, so their neighbours' counts and shares take in part of that weight.", "These states are calculated without spin–orbit coupling, which would split Te 5p.", "The remaining notes are on the crystal's structure and ground state.", "r²SCAN+rVV10 can give a metal moments that are too large, or that the real one lacks, and can choose the wrong order."], "caution": "The crystal's structure or ground state is in some doubt; see the notes after the results.", "values": {"filled_shells": {"Cr 3d": {"electrons_per_atom": 4.9, "centre_eV": -1.98, "lower_mark_eV": -4.2, "upper_mark_eV": -0.9}, "Ge 4s": {"electrons_per_atom": 1.6, "centre_eV": -8.43, "lower_mark_eV": -12.6, "upper_mark_eV": -3.3}, "Ge 4p": {"electrons_per_atom": 2.4, "centre_eV": null, "lower_mark_eV": null, "upper_mark_eV": -1.3}, "Te 5s": {"electrons_per_atom": 1.8, "centre_eV": -10.95, "lower_mark_eV": -12.3, "upper_mark_eV": -6.7}, "Te 5p": {"electrons_per_atom": 4.2, "centre_eV": -2.51, "lower_mark_eV": -5.2, "upper_mark_eV": -0.6}}, "states_at_the_fermi_level_per_eV_per_atom": 0.55, "mean_states_per_eV_per_atom_in_ranges_from_the_fermi_level": {"−1.5 to 0 eV": 0.77, "−0.3 to 0 eV": 0.52, "0 to 0.3 eV": 0.58, "0 to 1.5 eV": 0.34}, "shares_at_the_fermi_level_percent": {"Te 5p": 83, "Cr 3d": 8, "Ge 4p": 4, "Ge 4s": 3, "Te 5s": 1, "the rest": 2}, "states_at_the_fermi_level_per_eV_per_atom_of_its_element": {"Cr 3d": 0.25, "Ge 4s": 0.09, "Ge 4p": 0.12, "Te 5s": 0.009, "Te 5p": 0.68}}, "structure": {"cell": {"a": 7.597, "b": 7.798, "c": 11.232}, "sites": [["Cr", "4c", 0.25, 0.25, 0.25], ["Ge", "4a", 0, 0, 0], ["Te", "8h", 0, 0.0049, 0.2481], ["Te", "8i", 0.2318, 0.25, 0.4888]], "relaxed_in": "r²SCAN+rVV10", "starting_structure": "a calculated one from the Alexandria database"}, "ground_state": {"method": "r²SCAN+rVV10", "program": "our DFT code", "energy_above_hull_meV_per_atom": 106, "magnetic_order": "ferromagnetic", "kind_of_order_is_decided_in_this_method": false}, "notes_on_the_results": {"notes": ["Part of Ge 4p lies far down, among the s bands, which pull its lower mark down to −11.4 eV, and can pull its centre too, which comes out at −4.58 eV, so neither is given as a value.", "Within 1.5 eV of the Fermi level the density of states, per eV and atom and averaged over about 0.1 eV, is highest (1.27) at the lower end of that range. Within 1.5 eV of the Fermi level it is lowest (0.18) at +1.20 eV.", "The remaining notes are on the crystal's structure and ground state.", "The magnetic order is undecided, since the lowest states are too close to rank with confidence."]}, "run_times": {"this_property": ["Our DFT code, r²SCAN+rVV10 single point with density of states (12 atoms, 7×7×7 k-mesh, 12×12×12 k-mesh for the density of states, spin-polarised): 5.2 min on 16 vCPUs (Intel Xeon)."]}}